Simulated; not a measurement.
{"formula": "La6ON5", "space_group": "C2/m", "property": "relaxed structure and formation energy", "method": {"name": "r²SCAN", "program": "dft", "known_error": "On compounds other than oxides and halides in our tests, it missed measured formation enthalpies by 0.06 eV per atom and volumes by 1.6% on average. Its competing phases and elements may have used any of our builds. Put on one zero, their energies agreed within 0.13 meV per atom in nine of ten, but about one magnetic run in fifty ended in another state."}, "notes": ["A learned potential took the relaxation's first steps, and DFT finished it. No distortion of lower symmetry was looked for, except any that an order of spins or orbitals brings, so the crystal may be unstable against one.", "The hull is built from a list of measured and predicted phases of these elements, in the same method. Most of those were relaxed by a learned potential and then loosely by DFT, which in a few left the potential's cell as it was.", "The states at the Fermi level are averaged over about 0.1 eV.", "A label such as La1 counts that element's sites, in the structure's order.", "The formation energy is relative to double hcp La, O₂ molecules and N₂ molecules.", "Our list of phases has no other structure of this formula, so none was compared."], "structure": {"cell": {"a": 6.46, "b": 11.192, "c": 6.461, "beta": 109.5}, "sites": [["La", "4i", 0.2534, 0, 0.7476], ["La", "8j", 0.2479, 0.3316, 0.7485], ["O", "2a", 0, 0, 0], ["N", "2d", 0, 0.5, 0.5], ["N", "4g", 0, 0.3343, 0], ["N", "4h", 0, 0.1696, 0.5]], "relaxed_in": "r²SCAN", "before_relaxation": {"source": "a calculated one from the Alexandria database", "space_group": "C2/m", "cell": {"a": 6.469, "b": 11.204, "c": 6.467, "beta": 109.52}, "sites": [["La", "4i", 0.2535, 0, 0.7476], ["La", "8j", 0.2479, 0.3316, 0.7484], ["O", "2a", 0, 0, 0], ["N", "2d", 0, 0.5, 0.5], ["N", "4g", 0, 0.3346, 0], ["N", "4h", 0, 0.17, 0.5]]}}, "values": {"formation_energy_eV_per_atom": -1.834, "energy_above_hull_meV_per_atom": 0, "cohesive_energy_eV_per_atom": 6.03, "band_gap_eV": 0.0, "states_at_fermi_level_per_eV_per_atom": 0.17, "unenhanced_sommerfeld_coefficient_mJ_per_K2_per_mol_of_atoms": 0.4, "density_g_per_cm3": 6.93, "volume_Å3_per_atom": 18.35, "magnetic_order": "none", "dimensions_of_bonding": 3, "is_polar": false, "nearest_neighbours_Å": {"La–N": 2.59, "La–O": 2.66}, "neighbours": {"La1": "5 N (1 at 2.61, 2 at 2.63 and 2 at 2.66 Å) and 1 O at 2.67 Å [LaN₅O octahedron]", "La2": "5 N (1 at 2.59 and 4 at 2.64 Å) and 1 O at 2.66 Å [LaN₅O octahedron]", "O": "6 La (4 at 2.66 and 2 at 2.67 Å)", "N1": "6 La (2 at 2.61 and 4 at 2.64 Å)", "N2": "6 La (2 at 2.63 and 4 at 2.64 Å)", "N3": "6 La (2 at 2.59, 2 at 2.64 and 2 at 2.66 Å)"}, "shortest_distances_of_other_pairs_Å": {"La–La": 3.7}, "lowest_mixture_of_other_formulas": [{"formula": "La5ON4", "space_group": "Immm", "share_of_atoms": 0.833, "formation_energy_eV_per_atom": -1.888, "structure_is_from": "Alexandria"}, {"formula": "LaN", "space_group": "I4mm", "share_of_atoms": 0.167, "formation_energy_eV_per_atom": -1.531, "structure_is_from": "our own calculations"}], "energy_above_that_mixture_meV_per_atom": -6}, "notes_on_the_results": {"notes": ["Through its 1 O and 5 N, each La shares edges with 12 La, and corners with 6 La (La–N/O–La 179 to 180°).", "The LaN in the mixture lies 12 meV per atom below a measured form, which is in space group Fm-3m (COD 1537959).", "The relaxed crystal is itself among the listed phases, one from Alexandria.", "No lower state came from starting with parallel spins."]}, "run_times": {"relaxation_and_ground_state": ["The learned potential PET-MAD, first guess at the structure, which DFT may not use (12 atoms): 18 s on 4 vCPUs (AMD EPYC).", "r²SCAN single point, 2 runs (12 atoms): 20 s (180 k-points, light settings) and 24 s (36 k-points, spin-polarised) on 4 vCPUs (AMD EPYC).", "r²SCAN single point, 3 runs (12 atoms): from 11 s (180 k-points, spin-polarised, light settings) to 18 s (8×8×8 k-mesh) on 16 vCPUs (AMD EPYC), summing to 41 s.", "r²SCAN relaxation (12 atoms, 192 k-points, 5 steps): 14 s on 16 vCPUs (AMD EPYC).", "r²SCAN single point with band energies (12 atoms, 6×6×6 k-mesh, bands at 282 k-points): 21 s on 16 vCPUs (AMD EPYC).", "Together these used 24 vCPU-minutes."]}}